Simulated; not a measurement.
{"material": "amorphous SiO₂/largely crystalline HfO₂ with an oxide layer of 75% Ta and 25% Li", "family": "dipole layers between amorphous silica and largely crystalline hafnia", "design": {"dopant": "Li", "codopant": "Ta", "share": 75}, "added_cations_1e14_per_cm2": {"Li": 1.81, "Ta": 5.44}, "method": "Learned potentials made this structure. NEP89 quenched the two films, and PET-MAD relaxed them, and then, with every mass set to 25 u, melted the middle of the stack at 5000 K, held it at 3200 K for 4.5 ps, cooled it to 1400 K in 9 ps and then to 100 K, and relaxed it. r²SCAN at 500 eV (PAW, Γ point, dipole correction) then relaxed it for up to 12 steps, towards 0.12 eV/Å. Atoms tagged 0 stayed where the potentials put them, and those tagged 2 moved as one body. The undoped stacks' and crystalline oxides' values were calculated beforehand in the DFT code, with the same PAW files. A threshold shift is the vacuum step of a blank, which is the same stack with a layer of HfO₂, less this stack's.", "check_against_measurements": "This method missed its check: for six elements, differences between mean shifts were 0.32 V off, where 0.25 was allowed and predicting no change gives 0.44. That supports a large change's direction, and not its size. The other quantities are unchecked. No measured shift was compared for Li.", "limits": "There is no silicon channel, gate metal or fixed charge, and the layer was put at the interface by hand. The potentials have no explicit long-range electrostatics. PET-MAD's energies favour large dipoles more than r²SCAN's do, so it probably exaggerates differences between layers. The slab's free faces can set its gap. The melt's height is fixed by an assumed volume for each oxide, which the added thickness mostly repeats.", "note": "This is one small glass. Its step scatters from glass to glass by 0.6 to 1.2 V, depending on the layer, so only the mean of many is a prediction. A state's shares are as the DFT code divides it among the atoms, and another division would give other shares.", "zero_of_the_shifts": "The blank only adds HfO₂ to HfO₂, which should shift nothing, yet its vacuum step lies 0.26 ± 0.05 V from that of the stack with no layer, for an unknown cause. So the zero of these shifts is unsure by about that much, and those from the blank were mostly more negative than the measured ones.", "threshold_shift_of_all_cells_V": {"mean": -0.517, "standard_error": 0.08, "cells": 126, "mean_from_the_stack_with_no_layer": -0.257}, "r2SCAN": {"vacuum_step_hafnia_less_silica_eV": -0.701, "slab_gap_eV": 3.485, "highest_filled_state_shares": {"O": 0.96, "Si": 0.0, "Hf": 0.04, "Ta": 0.0, "Li": 0.0}, "lowest_empty_state_shares": {"O": 0.35, "Si": 0.01, "Hf": 0.07, "Ta": 0.57, "Li": 0.0}, "threshold_shift_V": -0.588, "largest_force_left_eV_per_angstrom": 0.095, "dopants": {"Li": {"effective_coordination_number": 3.23, "oxygen_bond_angstrom": 1.985, "share_of_its_oxygens_on_Si": 0.71, "share_of_its_oxygens_on_Hf": 0.57}, "Ta": {"effective_coordination_number": 4.73, "oxygen_bond_angstrom": 1.916, "share_of_its_oxygens_on_Si": 0.29, "share_of_its_oxygens_on_Hf": 0.54}}, "Si_O_Si_bridges": 43, "oxygens_on_one_Si": 10, "O_O_bonds": 0}, "structure_from_the_learned_potentials": {"cell_angstrom": [10.5, 10.5, 29.0], "elements": "O O O Si O Si Si Si Si O O O Si O O Si O O Si O Si O O Si O Si O Si O Si O O O O O Si O O Si O Si O O O O O O Si O O O O O O O Si O Si Si Si Si O Si O O O O O Si O O O O Hf O Hf Hf O O O O O O O O O Hf Hf O O O Hf O Hf O O O O Hf O Hf O O O Hf O Hf Hf O O O O Hf Hf Hf O Hf Hf O Hf O O O Hf Hf Hf O O O Hf O Hf O O O O O O O O Hf O O O O O Ta Li O O O O O Ta O O Ta Li O O O O Ta O O Ta Ta O", "tags": "101001111001011111000011000010001111110101010010000100011110101101010100221221221222211121211122222122112111212212211112111122121221112121111222111111111111111111111111", "positions_angstrom": [[1.636, 4.097, 14.268], [8.64, 5.703, 7.492], [2.013, 9.732, 9.122], [5.654, 4.928, 6.682], [6.681, 10.021, 8.792], [5.981, 0.988, 9.118], [8.318, 2.514, 13.726], [2.234, 6.077, 11.423], [1.32, 4.641, 9.096], [6.353, 4.644, 8.129], [8.553, 8.902, 7.374], [5.806, 5.765, 13.62], [1.719, 0.686, 8.473], [7.731, 3.064, 12.298], [7.745, 7.277, 12.49], [9.748, 10.355, 11.068], [1.637, 1.397, 13.992], [0.506, 9.914, 12.014], [2.967, 1.622, 5.904], [2.766, 3.223, 5.593], [8.082, 9.222, 8.871], [2.188, 3.916, 7.962], [7.738, 8.031, 9.945], [0.474, 2.453, 10.614], [8.873, 7.211, 5.345], [7.969, 4.474, 8.339], [9.904, 9.843, 5.333], [2.728, 4.519, 6.546], [7.405, 3.337, 14.869], [0.227, 0.651, 5.874], [0.451, 7.987, 6.714], [4.494, 1.259, 5.41], [5.73, 4.371, 11.244], [9.437, 9.903, 9.535], [8.06, 4.373, 9.96], [2.769, 8.326, 9.341], [1.54, 1.626, 9.746], [5.956, 9.158, 11.662], [8.563, 2.838, 5.951], [1.152, 2.976, 11.961], [8.208, 5.837, 5.921], [6.778, 2.115, 9.992], [2.876, 1.287, 7.498], [9.856, 2.968, 13.852], [8.455, 3.114, 7.565], [5.592, 3.574, 5.817], [2.43, 7.778, 13.691], [9.53, 8.482, 6.16], [0.432, 0.506, 7.49], [6.58, 5.996, 5.874], [1.726, 0.815, 5.212], [2.309, 4.907, 10.329], [4.114, 5.325, 6.808], [0.811, 6.047, 8.501], [7.326, 1.817, 5.536], [7.424, 8.5, 11.491], [4.766, 0.584, 10.125], [0.949, 2.811, 13.558], [4.563, 9.703, 11.011], [1.43, 6.865, 7.249], [7.045, 3.452, 10.881], [1.761, 5.754, 6.098], [4.974, 4.864, 12.603], [0.106, 3.726, 9.656], [8.563, 4.352, 5.265], [0.99, 6.016, 12.486], [5.712, 1.647, 7.649], [4.265, 8.58, 9.851], [5.797, 2.002, 6.078], [8.469, 9.724, 11.86], [2.737, 7.598, 7.879], [9.898, 2.016, 5.57], [8.243, 3.119, 21.975], [9.717, 10.118, 23.359], [7.489, 8.017, 19.914], [9.718, 3.118, 23.36], [1.879, 8.368, 22.256], [2.582, 6.191, 17.883], [0.512, 4.866, 23.727], [2.992, 6.618, 21.972], [7.321, 1.727, 20.196], [5.713, 6.62, 21.778], [8.571, 1.369, 23.788], [3.32, 4.868, 23.786], [8.241, 6.621, 21.976], [9.989, 1.526, 19.166], [6.034, 3.12, 19.51], [3.206, 6.659, 19.774], [0.512, 8.369, 23.73], [5.778, 1.197, 15.246], [5.712, 10.118, 21.778], [6.381, 8.119, 18.217], [5.121, 9.541, 18.687], [2.822, 3.093, 19.478], [0.466, 3.117, 21.772], [5.76, 1.368, 23.735], [2.994, 3.118, 21.971], [8.572, 8.37, 23.788], [4.466, 3.117, 23.362], [7.646, 3.278, 18.225], [7.13, 1.369, 22.263], [3.319, 1.369, 23.785], [8.316, 6.333, 15.51], [8.269, 0.938, 16.744], [7.131, 4.869, 22.262], [2.594, 8.498, 20.04], [9.687, 7.998, 16.122], [3.54, 10.381, 19.507], [0.463, 10.117, 21.773], [4.456, 4.278, 18.735], [0.464, 6.619, 21.773], [8.573, 4.871, 23.787], [7.925, 4.615, 16.602], [7.128, 8.37, 22.265], [1.882, 4.866, 22.256], [2.763, 0.326, 17.688], [0.638, 5.144, 17.776], [6.862, 7.275, 14.42], [5.689, 4.286, 16.45], [4.463, 10.118, 23.363], [1.743, 3.457, 17.941], [8.218, 0.929, 13.962], [2.19, 4.931, 20.198], [8.966, 3.005, 19.911], [1.88, 1.368, 22.256], [9.717, 6.619, 23.359], [0.634, 1.499, 16.321], [5.761, 4.867, 23.732], [9.963, 4.706, 19.448], [4.464, 6.617, 23.362], [5.716, 3.117, 21.778], [7.242, 10.226, 15.354], [9.948, 6.877, 18.05], [5.927, 8.957, 14.624], [3.319, 8.368, 23.784], [2.12, 7.462, 10.583], [0.512, 1.369, 23.727], [7.372, 4.695, 20.243], [4.895, 6.761, 18.829], [2.129, 1.333, 20.167], [8.614, 6.366, 19.553], [2.991, 10.118, 21.972], [8.24, 10.119, 21.975], [5.76, 8.368, 23.737], [10.333, 9.45, 17.396], [0.496, 9.207, 14.694], [1.952, 6.009, 14.364], [9.524, 6.369, 12.348], [3.072, 10.149, 14.976], [9.726, 1.491, 10.99], [3.538, 5.668, 12.374], [3.614, 2.558, 15.914], [5.558, 7.002, 16.445], [9.903, 0.726, 17.482], [0.706, 6.5, 15.646], [4.708, 3.434, 13.405], [5.314, 2.932, 15.106], [9.515, 9.91, 13.606], [4.516, 1.782, 19.43], [7.705, 8.839, 16.931], [3.38, 9.86, 12.103], [8.514, 8.742, 14.612], [1.922, 9.594, 13.493], [3.434, 5.635, 15.484], [9.814, 4.23, 16.679], [4.432, 5.692, 17.141], [2.462, 1.071, 16.001], [7.43, 6.057, 18.028]]}, "structure_after_r2SCAN": {"cell_angstrom": [10.5, 10.5, 29.0], "elements": "O O O Si O Si Si Si Si O O O Si O O Si O O Si O Si O O Si O Si O Si O Si O O O O O Si O O Si O Si O O O O O O Si O O O O O O O Si O Si Si Si Si O Si O O O O O Si O O O O Hf O Hf Hf O O O O O O O O O Hf Hf O O O Hf O Hf O O O O Hf O Hf O O O Hf O Hf Hf O O O O Hf Hf Hf O Hf Hf O Hf O O O Hf Hf Hf O O O Hf O Hf O O O O O O O O Hf O O O O O Ta Li O O O O O Ta O O Ta Li O O O O Ta O O Ta Ta O", "tags": "101001111001011111000011000010001111110101010010000100011110101101010100221221221222211121211122222122112111212212211112111122121221112121111222111111111111111111111111", "positions_angstrom": [[1.606, 4.19, 14.212], [8.64, 5.703, 7.492], [2.022, 9.742, 9.116], [5.654, 4.928, 6.682], [6.681, 10.021, 8.792], [5.976, 0.996, 9.114], [8.276, 2.652, 13.692], [2.208, 6.113, 11.395], [1.323, 4.646, 9.089], [6.353, 4.644, 8.129], [8.553, 8.902, 7.374], [5.788, 5.884, 13.568], [1.719, 0.686, 8.473], [7.677, 3.155, 12.266], [7.741, 7.355, 12.479], [9.71, 10.414, 11.036], [1.555, 1.494, 13.95], [0.462, 9.993, 11.987], [2.967, 1.622, 5.904], [2.766, 3.223, 5.593], [8.082, 9.222, 8.871], [2.188, 3.916, 7.962], [7.739, 8.039, 9.943], [0.439, 2.478, 10.577], [8.873, 7.211, 5.345], [7.969, 4.474, 8.339], [9.904, 9.843, 5.333], [2.728, 4.519, 6.546], [7.376, 3.496, 14.819], [0.227, 0.651, 5.874], [0.451, 7.987, 6.714], [4.494, 1.259, 5.41], [5.705, 4.47, 11.185], [9.435, 9.917, 9.513], [8.059, 4.397, 9.953], [2.768, 8.335, 9.328], [1.514, 1.63, 9.74], [5.928, 9.18, 11.648], [8.563, 2.838, 5.951], [1.11, 3.028, 11.913], [8.208, 5.837, 5.921], [6.74, 2.148, 9.989], [2.876, 1.287, 7.498], [9.81, 3.121, 13.796], [8.455, 3.114, 7.565], [5.592, 3.574, 5.817], [2.387, 7.854, 13.625], [9.53, 8.482, 6.16], [0.432, 0.506, 7.49], [6.58, 5.996, 5.874], [1.726, 0.815, 5.212], [2.301, 4.922, 10.323], [4.114, 5.325, 6.808], [0.811, 6.047, 8.501], [7.326, 1.817, 5.536], [7.405, 8.554, 11.471], [4.745, 0.591, 10.094], [0.895, 2.917, 13.51], [4.544, 9.722, 10.987], [1.43, 6.865, 7.249], [6.998, 3.509, 10.85], [1.761, 5.754, 6.098], [4.966, 4.967, 12.557], [0.089, 3.743, 9.61], [8.563, 4.352, 5.265], [0.959, 6.068, 12.443], [5.712, 1.647, 7.649], [4.262, 8.58, 9.844], [5.797, 2.002, 6.078], [8.41, 9.814, 11.809], [2.737, 7.598, 7.879], [9.898, 2.016, 5.57], [8.236, 3.413, 21.872], [9.71, 10.412, 23.257], [7.477, 8.283, 19.804], [9.712, 3.412, 23.257], [1.873, 8.662, 22.154], [2.56, 6.454, 17.772], [0.506, 5.16, 23.625], [2.986, 6.912, 21.869], [7.307, 1.997, 20.11], [5.707, 6.914, 21.676], [8.565, 1.663, 23.686], [3.314, 5.162, 23.684], [8.234, 6.915, 21.873], [9.957, 1.771, 19.099], [6.024, 3.371, 19.426], [3.144, 6.955, 19.659], [0.505, 8.663, 23.628], [5.748, 1.373, 15.221], [5.706, 10.412, 21.676], [6.338, 8.345, 18.148], [5.089, 9.787, 18.586], [2.805, 3.373, 19.392], [0.46, 3.411, 21.669], [5.754, 1.662, 23.632], [2.988, 3.412, 21.869], [8.566, 8.664, 23.686], [4.46, 3.411, 23.259], [7.633, 3.513, 18.146], [7.123, 1.663, 22.161], [3.313, 1.663, 23.682], [8.29, 6.51, 15.435], [8.24, 1.133, 16.68], [7.125, 5.163, 22.159], [2.551, 8.789, 19.952], [9.659, 8.183, 16.041], [3.529, 10.652, 19.437], [0.457, 10.411, 21.67], [4.437, 4.545, 18.665], [0.458, 6.913, 21.67], [8.566, 5.165, 23.685], [7.885, 4.809, 16.519], [7.121, 8.664, 22.162], [1.875, 5.16, 22.154], [2.722, 0.521, 17.62], [0.6, 5.378, 17.648], [6.805, 7.447, 14.388], [5.653, 4.458, 16.409], [4.457, 10.412, 23.26], [1.743, 3.722, 17.846], [8.195, 1.067, 13.905], [2.17, 5.214, 20.095], [8.961, 3.275, 19.82], [1.874, 1.662, 22.153], [9.71, 6.913, 23.257], [0.595, 1.728, 16.268], [5.755, 5.161, 23.63], [9.951, 4.967, 19.349], [4.458, 6.911, 23.26], [5.709, 3.411, 21.675], [7.202, 10.397, 15.294], [9.937, 7.115, 17.952], [5.879, 9.139, 14.56], [3.312, 8.662, 23.682], [2.091, 7.489, 10.551], [0.505, 1.663, 23.625], [7.365, 4.961, 20.145], [4.849, 7.007, 18.744], [2.116, 1.616, 20.065], [8.597, 6.619, 19.446], [2.985, 10.412, 21.87], [8.234, 10.413, 21.873], [5.753, 8.662, 23.635], [10.289, 9.664, 17.301], [0.465, 9.284, 14.644], [1.916, 6.094, 14.322], [9.471, 6.409, 12.314], [3.014, 10.267, 14.926], [9.671, 1.545, 10.939], [3.526, 5.759, 12.334], [3.562, 2.714, 15.844], [5.537, 7.18, 16.349], [9.871, 0.939, 17.427], [0.683, 6.603, 15.608], [4.687, 3.541, 13.346], [5.277, 3.101, 15.071], [9.49, 10.046, 13.555], [4.499, 2.044, 19.33], [7.669, 9.026, 16.85], [3.356, 9.913, 12.063], [8.46, 8.912, 14.543], [1.905, 9.674, 13.457], [3.418, 5.741, 15.41], [9.767, 4.412, 16.615], [4.4, 5.896, 17.076], [2.408, 1.231, 15.926], [7.416, 6.286, 17.94]]}, "run_times": ["melt and quench of 2 cells with the learned potential PET-MAD, 64 runs (168 atoms): 2,199 to 11,601 s each on 4 vCPUs (AMD EPYC, Intel Xeon).", "r²SCAN relaxation, 127 runs (168 atoms): 124 to 690 s each on 16 vCPUs (AMD EPYC, Intel Xeon).", "HSE06 single point, 4 runs (168 atoms): 436 to 1,161 s each on 16 vCPUs (AMD EPYC, Intel Xeon)."]}